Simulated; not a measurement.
{"formula": "Bi3In5S12", "space_group": "C2/m", "property": "point defect", "of": {"defect": "Pr on Bi's site", "site": ["Bi", "4i", 0.3228, 0, 0.7698]}, "method": {"name": "HSE06 supercell at one k-point, with the atoms held where r²SCAN left them after a search in PBEsol, and corrected for its size, with the 4f electrons of Pr held in the core, as many as Pr³⁺ has", "program": "VASP 6.6.1, with our DFT code for the band gap and the permittivities, and pydefect 0.10.1 for the correction", "known_error": "This sort of defect wasn't checked systematically, but donors' levels deeper than 0.1 eV were 0.3 eV from measured ones on average, and anion vacancies' 0.5 eV; any level at which the 4f shell of Pr gains or loses an electron is missing, and so is any charge that needs one."}, "notes": ["The 4f electrons of Pr are held in the core, so any band edge, level or trapping that they would bring is left out.", "An electron that might trap itself beside it wasn't sought. This Pr has no valence electron left to give once the defect's charge is 0, so at +2 the further holes are on the host's atoms. Only the nearest neighbours are listed, so longer bonds may be left out.", "The remaining notes are on the crystal's structure and ground state.", "With spin–orbit coupling a gap in r²SCAN is usually too narrow, so it needn't be nearer the real one than the gap without."], "caution": "The crystal's structure or ground state is in some doubt; see the notes after the results.", "structure": {"cell": {"a": 33.42, "b": 3.893, "c": 14.465, "beta": 90.37}, "sites": [["Bi", "4i", 0.1344, 0, 0.4855], ["Bi", "4i", 0.3228, 0, 0.7698], ["Bi", "4i", 0.447, 0, 0.2903], ["In", "2a", 0, 0, 0], ["In", "2c", 0, 0, 0.5], ["In", "4i", 0.0699, 0, 0.22], ["In", "4i", 0.2179, 0, 0.9161], ["In", "4i", 0.3264, 0, 0.2799], ["In", "4i", 0.4022, 0, 0.0058], ["S", "4i", 0.0057, 0, 0.3186], ["S", "4i", 0.0621, 0, 0.9013], ["S", "4i", 0.1144, 0, 0.6816], ["S", "4i", 0.1251, 0, 0.1028], ["S", "4i", 0.1931, 0, 0.3483], ["S", "4i", 0.2217, 0, 0.7372], ["S", "4i", 0.2277, 0, 0.0902], ["S", "4i", 0.3185, 0, 0.459], ["S", "4i", 0.3376, 0, 0.1016], ["S", "4i", 0.397, 0, 0.6897], ["S", "4i", 0.4473, 0, 0.473], ["S", "4i", 0.4661, 0, 0.8947]], "relaxed_in": "r²SCAN", "starting_structure": "a calculated one from the Materials Project"}, "values": {"host_band_gap_eV": 2.09, "stable_charges": [2, 0], "transition_levels": [{"charges": "+2/0", "above_valence_band_eV": 0.72, "below_conduction_band_eV": 1.37}]}, "ground_state": {"method": "r²SCAN", "program": "our DFT code", "energy_above_hull_meV_per_atom": 10, "magnetic_order": "none"}, "notes_on_the_results": {"notes": ["Charges from +2 to −2 were calculated, in a supercell of 120 atoms whose images lie 11.7 Å apart. There, at one mean-value k-point, away from Γ, VASP relaxed 18 defect structures with PBEsol, and then, with r²SCAN, the best at each charge that the defect held. A relaxation stops, often at its first step in the second functional, once it is predicted to gain under 4 meV more in the first or 8 meV in the second, and that gain is counted. One that runs out of steps may have up to 50 meV left. The size correction (after Kumagai and Oba) uses a static permittivity of 28 to 63 by axis. Of three sites it is on the one that is lowest at a charge of 0, by 0.02 and 0.21 eV in PBEsol. Its other charges were started only there, and on another site its levels may differ. Of the six sites that Bi has, only three were calculated.", "VASP then ran HSE06 on four of the defect's structures and on the perfect cell, with the atoms held. Those are the states that were stable in r²SCAN or might become so, and the hybrid hasn't tested any other charge. The valence-band top is the perfect cell's highest level, moved by r²SCAN's step from its k-point to the true top, and the gap of 2.1 eV is HSE06's by our DFT code. These values leave out spin–orbit coupling, which narrows the ground state's gap by 0.12 eV.", "As the Fermi level rises through the gap, the defect's charge goes from +2 to 0. (+2/0) lies 0.72 eV above the valence-band top and 1.37 eV below the conduction-band bottom. It takes more than one electron at once (negative U), and there the charge +1 lies 0.63 eV higher. No negative state was found to be stable in the gap.", "Counting from the valence-band top, the study from r²SCAN's energies, in the same gap, has (+2/0) at 0.62 eV.", "At a charge of 0, it has 8 S at 2.87 to 3.27 Å, where Bi had 6 S at 2.64 to 3.41 Å, and lies 0.4 Å off the site. At a charge of +2, it has 8 S at 2.81 to 3.19 Å, where Bi had 5 S at 2.64 to 3.19 Å, and lies 0.6 Å off the site, and 2 S atoms have moved 0.7 to 0.8 Å off their sites, and two S have formed a bond of 2.10 Å.", "The remaining notes are on the crystal's structure and ground state.", "The crystal's relaxation began in space group P1 with 40 atoms in the primitive cell, and ended within 0.03 Å of the higher symmetry of space group C2/m.", "The ground state's band edges weren't searched for again with spin–orbit coupling, so its gap with that may be too wide.", "Spin–orbit coupling narrows the gap in r²SCAN little, if at all. In our tests on such compounds of Pb, Bi or Po, that gap was typically 20 to 30% narrower than HSE06's, which may itself be too wide."]}, "run_times": {"this_property": ["Our DFT code, r²SCAN single point, 2 runs (40 atoms): 12 s (10 k-points) and 76 s (48 k-points) on 16 vCPUs (Intel Xeon).", "Our DFT code, HSE06 single point with band energies (40 atoms, 6 k-points, bands at 4 k-points): 5.5 min on 32 vCPUs (Intel Xeon).", "Our DFT code, r²SCAN single point with band energies (40 atoms, 20 k-points, bands at 4 k-points): 17 s on 16 vCPUs (AMD EPYC).", "Our DFT code, r²SCAN DFPT Γ-point phonons, permittivity and Born charges with their ground state (40 atoms, 20 k-points, further k-points of its own for the field's response): 21 min on 16 vCPUs (Intel Xeon).", "Our DFT code, r²SCAN DFPT Γ-point phonons with their ground state (40 atoms, 64 k-points): 74 min on 16 vCPUs (Intel Xeon).", "pydefect, finite-size charge corrections, 22 runs: 2 to 15 s each on 4 vCPUs, summing to 95 s.", "Its runs, timed or not, include those on the perfect crystal, and the semilocal search for the defect's structures."]}}